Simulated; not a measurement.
{"material": "amorphous SiO₂/largely crystalline HfO₂ with an oxide layer of 75% Na and 25% Dy", "family": "dipole layers between amorphous silica and largely crystalline hafnia", "design": {"dopant": "Na", "codopant": "Dy", "share": 25}, "added_cations_1e14_per_cm2": {"Dy": 1.81, "Na": 5.44}, "method": "Learned potentials made this structure. NEP89 quenched the two films, and PET-MAD relaxed them, and then, with every mass set to 25 u, melted the middle of the stack at 5000 K, held it at 3200 K for 4.5 ps, cooled it to 1400 K in 9 ps and then to 100 K, and relaxed it. r²SCAN in our DFT code at 500 eV (PAW, Γ point, dipole correction) then relaxed it for up to 12 steps, towards 0.12 eV/Å. Atoms tagged 0 stayed where the potentials put them, and those tagged 2 moved as one body. The undoped stacks' and crystalline oxides' values were calculated beforehand in our DFT code, with the same PAW files. A threshold shift is the vacuum step of a blank, which is the same stack with a layer of HfO₂, less this stack's. The learned potential is poor for open 4f shells, so it melted Y in place of Dy, and only the DFT relaxation tells the two apart. There Dy is trivalent, with its 4f electrons held in the core, so their levels are left out of the gap.", "check_against_measurements": "This method missed its check: for six elements, differences between mean shifts were 0.32 V off, where 0.25 was allowed and predicting no change gives 0.44. That supports a large change's direction, and not its size. The other quantities are unchecked. Measured with Dy alone, in other stacks: about −0.25 V from a 1 nm cap, of which an unknown share reached the interface (Van Elshocht et al., Journal of Vacuum Science and Technology B 27, 209, 2009). No measured shift was compared for Na.", "limits": "There is no silicon channel, gate metal or fixed charge, and the layer was put at the interface by hand. The potentials have no explicit long-range electrostatics. PET-MAD's energies favour large dipoles more than r²SCAN's do, so it probably exaggerates differences between layers. The slab's free faces can set its gap. The melt's height is fixed by an assumed volume for each oxide, which the added thickness mostly repeats.", "note": "This is one small glass. Its step scatters from glass to glass by 0.6 to 1.2 V, depending on the layer, so only the mean of many is a prediction. A state's shares are as our DFT code divides it among the atoms, and another division would give other shares.", "caution": "Some of these results are doubtful; see the notes after them.", "zero_of_the_shifts": "The blank only adds HfO₂ to HfO₂, which should shift nothing, yet its vacuum step lies 0.26 ± 0.05 V from that of the stack with no layer, for an unknown cause. So the zero of these shifts is unsure by about that much, and those from the blank were mostly more negative than the measured ones.", "threshold_shift_of_all_cells_V": {"mean": -1.34, "standard_error": 0.082, "cells": 127, "mean_from_the_stack_with_no_layer": -1.087}, "r2SCAN": {"vacuum_step_hafnia_less_silica_eV": -1.361, "slab_gap_eV": 3.779, "highest_filled_state_shares": {"Si": 0.02, "O": 0.95, "Hf": 0.02, "Na": 0.0, "Dy": 0.01}, "lowest_empty_state_shares": {"Si": 0.0, "O": 0.4, "Hf": 0.6, "Na": 0.0, "Dy": 0.0}, "threshold_shift_V": -0.661, "largest_force_left_eV_per_angstrom": 0.061, "dopants": {"Dy": {"effective_coordination_number": 6.06, "oxygen_bond_angstrom": 2.314, "share_of_its_oxygens_on_Si": 0.73, "share_of_its_oxygens_on_Hf": 0.55}, "Na": {"effective_coordination_number": 4.1, "oxygen_bond_angstrom": 2.363, "share_of_its_oxygens_on_Si": 0.7, "share_of_its_oxygens_on_Hf": 0.65}}, "Si_O_Si_bridges": 40, "oxygens_on_one_Si": 16, "O_O_bonds": 0}, "structure_from_the_learned_potentials": {"cell_angstrom": [10.5, 10.5, 29.0], "elements": "Si O Si O Si O Si Si O O O Si O Si O O O Si O O O O Si O Si O O O O Si O O O O O O Si Si Si Si Si O O O O O Si O O O O O O O O O Si O O O Si Si O O O Si O Si O O Si Si O O Hf Hf O O Hf O Hf O O O O Hf Hf O Hf O Hf O O Hf O O O O O Hf O Hf O O O O Hf O O O O Hf O O Hf O O Hf Hf O O Hf O Hf Hf O Hf O O O Hf O O O Hf O O O O O O Hf Hf O Na Na Dy O O Na Na O Dy Na Na O O O", "tags": "01010000111111011111110110011001001011101000011110000010000101001101001012122112212112211222111221112121111122121111221112221212122122122212122211111111111111", "positions_angstrom": [[3.743, 9.258, 7.585], [5.965, 2.387, 11.006], [0.996, 9.025, 6.744], [4.784, 0.128, 10.73], [5.669, 6.847, 7.751], [3.729, 0.395, 7.799], [1.188, 6.043, 6.424], [9.689, 3.949, 6.193], [0.999, 7.204, 15.07], [3.562, 8.486, 17.524], [9.999, 9.308, 14.996], [10.056, 2.431, 9.709], [1.569, 7.66, 10.617], [1.822, 1.093, 11.377], [6.398, 7.084, 9.176], [5.217, 6.518, 18.154], [6.11, 9.604, 12.934], [6.367, 5.847, 17.201], [0.132, 4.029, 9.895], [0.57, 1.777, 10.701], [2.045, 3.631, 13.983], [4.098, 0.528, 13.311], [3.985, 4.706, 6.546], [9.245, 0.015, 17.361], [4.666, 9.925, 12.255], [5.349, 4.508, 5.62], [6.988, 3.467, 7.454], [8.654, 2.506, 10.541], [3.698, 8.584, 12.141], [10.188, 5.199, 8.859], [9.614, 4.097, 7.82], [1.091, 8.608, 12.874], [8.946, 6.193, 9.143], [3.477, 3.138, 6.784], [1.489, 0.899, 12.901], [4.702, 2.614, 8.866], [7.176, 2.685, 9.949], [0.946, 8.732, 14.454], [4.607, 1.719, 10.37], [4.295, 1.884, 7.481], [9.525, 0.238, 15.717], [2.595, 9.152, 6.436], [4.532, 5.652, 7.796], [8.241, 4.316, 5.488], [0.747, 9.041, 8.354], [3.155, 2.091, 11.021], [8.328, 5.759, 13.005], [7.613, 6.042, 11.508], [8.22, 7.143, 13.765], [8.18, 1.117, 6.449], [0.695, 7.567, 6.077], [9.844, 1.242, 8.459], [0.072, 10.287, 6.256], [0.232, 5.026, 5.607], [1.943, 10.227, 10.508], [2.716, 5.594, 6.021], [6.854, 4.629, 6.302], [5.634, 1.477, 6.669], [7.288, 1.22, 8.86], [0.318, 1.266, 15.888], [9.772, 1.103, 6.807], [6.386, 3.891, 14.902], [5.046, 8.304, 7.249], [3.22, 8.6, 8.978], [7.034, 4.337, 9.713], [7.469, 5.913, 9.89], [6.85, 6.189, 6.812], [1.779, 8.91, 9.612], [0.929, 5.877, 8.035], [10.278, 2.436, 6.009], [2.279, 7.766, 12.089], [7.044, 1.832, 7.364], [9.785, 1.358, 19.762], [3.086, 3.163, 21.5], [2.916, 3.306, 19.372], [1.838, 6.655, 23.086], [5.941, 4.91, 23.51], [9.858, 5.209, 12.808], [5.61, 8.753, 17.758], [0.691, 4.906, 23.512], [1.838, 3.158, 23.086], [4.652, 0.08, 18.62], [8.336, 3.157, 21.5], [7.27, 4.839, 18.154], [7.323, 1.589, 18.832], [9.75, 8.406, 21.982], [7.088, 3.158, 23.087], [6.982, 7.297, 16.745], [2.925, 9.864, 19.273], [0.693, 8.406, 23.506], [4.5, 8.41, 21.982], [5.615, 10.159, 21.696], [4.187, 4.892, 19.952], [1.036, 5.276, 13.865], [8.361, 0.74, 14.747], [0.693, 1.408, 23.509], [8.335, 6.661, 21.5], [2.169, 1.353, 19.496], [2.081, 9.442, 15.339], [1.733, 8.043, 16.958], [3.134, 4.911, 23.458], [3.398, 6.542, 19.144], [0.364, 6.654, 21.696], [0.042, 4.749, 15.54], [1.368, 9.986, 17.917], [10.469, 6.705, 17.563], [8.41, 10.29, 19.251], [9.603, 8.483, 19.852], [0.366, 3.158, 21.696], [3.084, 10.157, 21.498], [4.307, 1.493, 15.928], [9.75, 4.906, 21.983], [7.622, 4.558, 13.975], [9.487, 5.003, 19.895], [0.885, 4.745, 17.271], [2.499, 6.103, 17.178], [8.385, 1.411, 23.458], [1.837, 10.156, 23.083], [0.055, 6.754, 19.507], [1.636, 5.107, 19.34], [1.763, 7.862, 19.254], [9.751, 1.408, 21.982], [5.942, 1.408, 23.511], [7.086, 6.659, 23.085], [8.372, 3.386, 19.112], [3.135, 8.408, 23.457], [0.576, 1.39, 18.056], [3.134, 1.41, 23.451], [6.152, 10.136, 16.454], [8.382, 4.909, 23.455], [4.5, 4.909, 21.983], [9.848, 3.229, 17.852], [8.386, 8.408, 23.458], [8.334, 10.16, 21.501], [5.553, 1.544, 17.451], [5.614, 3.158, 21.698], [3.085, 6.658, 21.5], [5.943, 8.411, 23.509], [1.889, 2.995, 17.55], [0.362, 10.157, 21.696], [5.823, 5.131, 15.838], [4.502, 1.408, 21.98], [7.088, 10.158, 23.087], [5.614, 6.66, 21.695], [3.814, 4.027, 12.568], [9.261, 2.976, 14.797], [2.469, 1.485, 14.691], [4.585, 2.783, 18.597], [6.969, 8.989, 19.147], [6.982, 6.752, 19.797], [9.078, 7.054, 15.804], [4.288, 8.31, 19.909], [5.998, 0.947, 14.465], [6.204, 7.76, 14.457], [8.408, 9.274, 13.005], [2.44, 6.298, 12.725], [5.425, 3.15, 13.874], [6.83, 2.714, 15.972]]}, "structure_after_r2SCAN": {"cell_angstrom": [10.5, 10.5, 29.0], "elements": "Si O Si O Si O Si Si O O O Si O Si O O O Si O O O O Si O Si O O O O Si O O O O O O Si Si Si Si Si O O O O O Si O O O O O O O O O Si O O O Si Si O O O Si O Si O O Si Si O O Hf Hf O O Hf O Hf O O O O Hf Hf O Hf O Hf O O Hf O O O O O Hf O Hf O O O O Hf O O O O Hf O O Hf O O Hf Hf O O Hf O Hf Hf O Hf O O O Hf O O O Hf O O O O O O Hf Hf O Na Na Dy O O Na Na O Dy Na Na O O O", "tags": "01010000111111011111110110011001001011101000011110000010000101001101001012122112212112211222111221112121111122121111221112221212122122122212122211111111111111", "positions_angstrom": [[3.743, 9.258, 7.585], [5.964, 2.421, 11.007], [0.996, 9.025, 6.744], [4.775, 0.192, 10.692], [5.669, 6.847, 7.751], [3.729, 0.395, 7.799], [1.188, 6.043, 6.424], [9.689, 3.949, 6.193], [1.035, 7.529, 14.987], [3.59, 8.86, 17.39], [10.033, 9.639, 14.893], [10.047, 2.441, 9.7], [1.601, 7.72, 10.622], [1.827, 1.147, 11.351], [6.398, 7.084, 9.176], [5.243, 6.901, 18.024], [6.142, 9.802, 12.928], [6.369, 6.217, 17.055], [0.153, 4.026, 9.879], [0.524, 1.76, 10.707], [2.009, 3.833, 13.893], [4.139, 0.756, 13.238], [3.985, 4.706, 6.546], [9.264, 0.374, 17.246], [4.698, 10.087, 12.254], [5.349, 4.508, 5.62], [6.988, 3.467, 7.454], [8.645, 2.542, 10.518], [3.733, 8.744, 12.172], [10.188, 5.199, 8.859], [9.614, 4.097, 7.82], [1.107, 8.794, 12.773], [8.946, 6.193, 9.143], [3.477, 3.138, 6.784], [1.518, 0.961, 12.88], [4.702, 2.614, 8.866], [7.167, 2.711, 9.941], [0.967, 9.04, 14.338], [4.595, 1.78, 10.368], [4.295, 1.884, 7.481], [9.552, 0.571, 15.607], [2.595, 9.152, 6.436], [4.532, 5.652, 7.796], [8.241, 4.316, 5.488], [0.747, 9.041, 8.354], [3.13, 2.164, 10.975], [8.376, 5.975, 12.932], [7.584, 6.13, 11.476], [8.302, 7.396, 13.625], [8.18, 1.117, 6.449], [0.695, 7.567, 6.077], [9.844, 1.242, 8.459], [0.072, 10.287, 6.256], [0.232, 5.026, 5.607], [1.978, 10.294, 10.458], [2.716, 5.594, 6.021], [6.854, 4.629, 6.302], [5.634, 1.477, 6.669], [7.288, 1.22, 8.86], [0.336, 1.612, 15.774], [9.772, 1.103, 6.807], [6.395, 4.2, 14.816], [5.046, 8.304, 7.249], [3.22, 8.6, 8.978], [7.019, 4.364, 9.706], [7.464, 5.936, 9.878], [6.85, 6.189, 6.812], [1.788, 8.955, 9.604], [0.929, 5.877, 8.035], [10.278, 2.436, 6.009], [2.322, 7.924, 12.079], [7.044, 1.832, 7.364], [9.799, 1.76, 19.636], [3.092, 3.577, 21.366], [2.932, 3.703, 19.247], [1.843, 7.069, 22.953], [5.946, 5.323, 23.376], [9.893, 5.414, 12.693], [5.632, 9.131, 17.618], [0.697, 5.32, 23.379], [1.844, 3.571, 22.953], [4.674, 0.45, 18.494], [8.342, 3.57, 21.367], [7.288, 5.22, 18.001], [7.341, 1.978, 18.72], [9.755, 8.819, 21.848], [7.094, 3.572, 22.953], [6.98, 7.657, 16.563], [2.947, 10.259, 19.139], [0.699, 8.82, 23.373], [4.506, 8.823, 21.848], [5.621, 10.573, 21.563], [4.206, 5.291, 19.818], [1.042, 5.493, 13.783], [8.387, 1.074, 14.643], [0.699, 1.822, 23.376], [8.34, 7.074, 21.366], [2.177, 1.746, 19.38], [2.104, 9.78, 15.204], [1.758, 8.416, 16.833], [3.14, 5.325, 23.325], [3.415, 6.94, 19.016], [0.369, 7.068, 21.563], [0.042, 5.112, 15.462], [1.413, 10.392, 17.767], [10.478, 7.109, 17.447], [8.414, 10.678, 19.127], [9.625, 8.902, 19.723], [0.371, 3.572, 21.562], [3.09, 10.571, 21.365], [4.336, 1.841, 15.818], [9.756, 5.319, 21.85], [7.674, 4.833, 13.95], [9.496, 5.411, 19.749], [0.881, 5.134, 17.194], [2.52, 6.47, 17.083], [8.391, 1.825, 23.324], [1.842, 10.57, 22.95], [0.072, 7.173, 19.382], [1.64, 5.514, 19.238], [1.779, 8.271, 19.12], [9.756, 1.822, 21.849], [5.948, 1.821, 23.378], [7.092, 7.072, 22.952], [8.391, 3.777, 18.982], [3.141, 8.822, 23.323], [0.599, 1.771, 17.946], [3.14, 1.823, 23.318], [6.202, 10.536, 16.358], [8.388, 5.323, 23.321], [4.506, 5.323, 21.849], [9.855, 3.606, 17.72], [8.391, 8.822, 23.325], [8.34, 10.573, 21.367], [5.575, 1.922, 17.341], [5.62, 3.572, 21.564], [3.091, 7.072, 21.366], [5.949, 8.824, 23.376], [1.895, 3.393, 17.445], [0.367, 10.57, 21.563], [5.81, 5.466, 15.71], [4.508, 1.822, 21.847], [7.094, 10.572, 22.954], [5.62, 7.074, 21.562], [3.803, 4.24, 12.492], [9.246, 3.306, 14.883], [2.476, 1.717, 14.628], [4.601, 3.147, 18.511], [6.994, 9.363, 19.006], [6.994, 7.128, 19.655], [9.1, 7.405, 15.683], [4.306, 8.705, 19.777], [6.036, 1.237, 14.375], [6.21, 7.881, 14.252], [8.438, 9.559, 12.94], [2.514, 6.474, 12.736], [5.462, 3.444, 13.775], [6.84, 3.051, 15.911]]}, "notes_on_the_results": {"known_limit": "Where our DFT code holds a lanthanide's 4f shell in the core, it uses pslibrary's PAW files with an added f projector. That projector was set by agreement with VASP, so a repeat in VASP isn't wholly independent. "}, "run_times": ["melt and quench of 2 cells with the learned potential PET-MAD, 64 runs (158 atoms): 2,603 to 5,170 s each on 4 vCPUs (AMD EPYC, Intel Xeon).", "r²SCAN relaxation in our DFT code, 127 runs (158 atoms): 119 to 779 s each on 16 vCPUs (AMD EPYC, Intel Xeon).", "HSE06 single point in our DFT code, 4 runs (158 atoms): 431 to 1,361 s each on 16 vCPUs (AMD EPYC, Intel Xeon)."]}